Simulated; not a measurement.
{"formula": "Na2TlMnO4", "space_group": "P2/m", "property": "band gap", "method": {"name": "HSE06, without phonons or spin–orbit coupling, but for the values that name the coupling", "program": "dft", "known_error": "In our tests on 44 magnetic insulators of 3d metals, HSE06 missed the measured gap, mostly an edge of absorption, by 0.7 eV on average, and was usually too wide."}, "notes": ["Whether the gap is direct is judged in the zone of the magnetic cell, which is twice as large as the crystal's primitive cell and folds its bands.", "That is with the moments along c, and is only an estimate, since a magnet's band edges may be other states in the two methods.", "The remaining notes are on the crystal's structure and ground state.", "r²SCAN+U can choose the wrong magnetic order, or give one to a crystal that really has none."], "structure": {"cell": {"a": 5.487, "b": 3.286, "c": 5.639, "beta": 107.3}, "sites": [["Na", "1a", 0, 0, 0], ["Na", "1e", 0.5, 0.5, 0], ["Tl", "1f", 0, 0.5, 0.5], ["Mn", "1g", 0.5, 0, 0.5], ["O", "2m", 0.2822, 0, 0.7114], ["O", "2n", 0.2721, 0.5, 0.2859]], "relaxed_in": "r²SCAN+U (U = 1.7 eV on Mn)", "starting_structure": "a calculated one from the Alexandria database"}, "values": {"band_gap_eV": 1.98, "gap_type": "direct", "least_direct_gap_eV": 1.98, "band_gap_with_spin_orbit_eV": 1.98, "sizes_of_the_largest_moments_within_atomic_spheres_μB": {"Mn": 3.38}}, "ground_state": {"method": "r²SCAN+U", "program": "dft", "energy_above_hull_meV_per_atom": 79, "band_gap_eV": 0.74, "band_gap_with_spin_orbit_eV": 0.74, "magnetic_order": "antiferromagnetic"}, "notes_on_the_results": {"notes": ["Spin–orbit coupling doesn't change the gap in r²SCAN+U on this structure, and so is taken not to change HSE06's."]}, "run_times": {"this_property": ["HSE06 single point with band energies (16 atoms, 40 k-points, bands at 4 k-points, spin-polarised): 33 s on 16 vCPUs (Intel Xeon)."]}}